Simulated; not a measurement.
{"material": "amorphous Si₈₅Mg₉Al₆ oxide", "family": "silicate glasses and oxynitrides", "design": {"base": "Si", "second": "Mg", "second_percent": 9, "third": "Al", "third_percent": 6, "fourth": null, "fourth_percent": 0, "nitrogen": 0}, "nominal_atomic_percent": {"Al": 2.08, "Mg": 3.12, "O": 65.28, "Si": 29.51}, "method": "One cell of this glass, which learned potentials quenched from the melt and DFT then relaxed. One cell's values scatter about the glass's. Springs kept the hot anions from pairing. So fast a quench leaves more disorder than a real glass has, and the composition may really crystallise or unmix. VASP then calculated the cells in r²SCAN+rVV10 at one k-point, without spin. A cell counts as relaxed if no force is over 0.15 eV/Å. A learned potential proposes how the ions follow a strain or a field, and directions in which it slides are pinned. That can leave one cell's modulus a fifth too high. The moduli are Voigt's averages, an upper bound. Neighbours are counted within 1.32 times the cation's usual distance to its three nearest anions, and their means are over the cations. The mean bond length averages each kind of bond's median. The formation energy is from the elements' crystals and molecules, whose runs had their own cutoff and k-meshes, with no correction. The electrons' responses are plain r²SCAN's. The spectrum is of independent electrons on a finer mesh, with the empty bands raised by HSE06's shift. Tauc's line is fitted where α is 30,000 to 200,000 per cm, and no gap is given where it ends well below the cells' lowest transitions. The index is at 633 nm, from ε∞ in a finite field, with that spectrum's dispersion.", "check_against_measurements": {"summary": "Against measurements on dense films and bulk glasses of oxides and oxynitrides, this method's mean error, and its root-mean-square error in a change, were: density 1% low and 5% (45 cases); Young's modulus 18% low and 21% (29 cases); index 1% high and 3% (34 cases); dielectric constant κ 3% low and 37% (76 cases); Tauc gap 13% low and 23% (31 cases, and 1 with no value). Over amorphous materials of all sorts, they were 1% high and 2% for 50 bond lengths, and 1% high and 13% for 53 coordination numbers. No formation energy or thermal conductivity was compared.", "properties": {"density": {"bar": "met", "least_change_taken_as_resolved": "12%"}, "Young's modulus": {"bar": "missed, with an error in a change of 21% (23% among films), against a bar of 11% and 64% for predicting no change", "least_change_taken_as_resolved": "26%"}, "refractive index": {"bar": "missed, with an error in a change of 4.1% among films, against a bar of 3.5% and 19% for predicting no change", "least_change_taken_as_resolved": "7%"}, "dielectric constant κ": {"bar": "missed, with an error in a change of 37% (45% among films), against a bar of 15% and 90% for predicting no change", "least_change_taken_as_resolved": "57%"}, "Tauc gap": {"bar": "missed, with an error in a change of 23%, against a bar of 9% and 39% for predicting no change", "least_change_taken_as_resolved": "26%"}, "mean bond length": {"bar": "missed, with an error in a change of 2.7% among films, against a bar of 2% and 22% for predicting no change", "least_change_taken_as_resolved": "4%"}, "mean coordination number": {"bar": "missed, with an error in a change of 13% (15% among films), against a bar of 10% and 69% for predicting no change", "least_change_taken_as_resolved": "17%"}}}, "atoms_in_the_cell": {"Al": 2, "Mg": 4, "O": 65, "Si": 29}, "density_g_per_cm3": 2.358, "youngs_modulus_gpa": 62.733, "mean_coordination": 4.0, "mean_bond_length_angstrom": 1.672, "formation_energy_ev_per_atom": -2.965, "bulk_modulus_gpa": 32.721, "shear_modulus_gpa": 26.572, "failures": [], "structure_from_the_learned_potential": {"cubic_cell_side_angstrom": 11.29, "positions_angstrom": {"Al": [[8.641, 2.441, 6.591], [10.449, 3.604, 1.711]], "Mg": [[2.327, 7.149, 5.211], [2.797, 1.757, 5.911], [4.653, 6.559, 7.862], [0.321, 1.734, 3.53]], "O": [[3.495, 3.448, 4.674], [9.009, 4.951, 9.932], [3.833, 5.832, 6.216], [8.885, 4.171, 1.261], [0.092, 10.451, 6.843], [5.86, 3.489, 9.717], [9.512, 7.412, 5.504], [0.358, 6.229, 9.986], [9.086, 5.741, 7.366], [10.403, 1.814, 1.924], [5.452, 1.17, 2.73], [4.783, 9.136, 5.052], [2.287, 1.845, 2.88], [11.264, 1.443, 8.351], [1.369, 8.676, 9.256], [5.908, 4.267, 5.534], [1.876, 1.306, 10.09], [6.311, 2.481, 0.673], [9.595, 10.714, 8.669], [8.286, 3.342, 7.974], [3.397, 10.646, 3.375], [7.775, 9.67, 10.076], [5.431, 7.907, 2.771], [6.639, 3.597, 3.073], [8.61, 8.338, 7.854], [0.215, 4.131, 0.463], [11.113, 8.482, 1.816], [1.043, 10.938, 2.264], [1.119, 0.728, 5.022], [4.034, 0.365, 5.723], [7.078, 7.975, 4.824], [11.115, 3.677, 3.435], [4.452, 1.39, 10.27], [2.394, 2.289, 7.629], [6.81, 5.546, 8.612], [4.666, 5.578, 3.711], [0.086, 9.6, 4.299], [6.555, 10.808, 0.85], [6.968, 0.967, 9.936], [2.873, 7.459, 3.401], [7.946, 0.983, 2.518], [3.79, 8.162, 8.249], [9.344, 6.677, 0.639], [8.987, 0.308, 0.183], [3.199, 7.849, 10.816], [4.19, 6.231, 1.274], [9.462, 0.975, 6.558], [8.193, 3.044, 5.09], [2.471, 5.178, 10.901], [2.287, 9.592, 5.566], [7.948, 5.54, 4.332], [6.597, 10.167, 3.435], [2.063, 4.565, 2.765], [4.252, 3.333, 2.023], [3.161, 0.263, 0.876], [10.162, 8.424, 9.91], [0.944, 3.704, 9.3], [3.316, 10.319, 9.835], [11.084, 7.402, 7.665], [8.971, 7.583, 3.008], [6.94, 5.462, 0.022], [11.076, 5.981, 2.503], [0.995, 5.776, 4.922], [4.702, 5.907, 9.92], [9.833, 10.624, 2.498]], "Si": [[7.565, 11.065, 10.877], [3.682, 10.328, 4.979], [2.564, 0.238, 2.343], [0.882, 10.461, 5.442], [4.437, 4.826, 5.11], [9.313, 0.646, 1.728], [5.723, 2.675, 2.15], [0.944, 4.782, 10.5], [5.962, 8.799, 3.997], [8.366, 7.096, 4.412], [0.693, 5.097, 3.544], [6.602, 0.075, 2.388], [2.979, 8.77, 9.467], [3.568, 6.32, 11.105], [3.165, 0.465, 10.549], [11.21, 9.827, 2.704], [10.138, 7.175, 1.963], [1.356, 2.203, 8.805], [9.033, 9.278, 9.125], [6.086, 5.055, 10.008], [3.034, 3.336, 3.049], [9.582, 7.253, 7.092], [8.337, 4.859, 8.461], [7.184, 4.126, 4.494], [0.146, 7.647, 9.251], [4.183, 6.847, 2.777], [10.464, 0.269, 7.611], [5.88, 2.055, 10.461], [8.579, 5.307, 0.188]]}}, "structure_relaxed_by_dft": {"cubic_cell_side_angstrom": 11.22, "positions_angstrom": {"Al": [[8.579, 2.384, 6.489], [10.387, 3.56, 1.723]], "Mg": [[2.312, 7.11, 5.234], [2.793, 1.76, 5.896], [4.67, 6.557, 7.805], [0.296, 1.688, 3.55]], "O": [[3.511, 3.431, 4.655], [8.952, 4.868, 9.847], [3.828, 5.815, 6.191], [8.823, 4.11, 1.254], [0.071, 10.322, 6.833], [5.86, 3.485, 9.61], [9.5, 7.377, 5.435], [0.348, 6.228, 9.948], [9.077, 5.658, 7.276], [10.367, 1.775, 1.891], [5.413, 1.188, 2.728], [4.773, 9.059, 5.082], [2.278, 1.832, 2.908], [11.156, 1.404, 8.31], [1.357, 8.673, 9.201], [5.923, 4.276, 5.501], [1.817, 1.324, 10.066], [6.283, 2.475, 0.644], [9.421, 10.651, 8.568], [8.216, 3.281, 7.868], [3.407, 10.572, 3.396], [7.65, 9.556, 10.004], [5.374, 7.903, 2.75], [6.584, 3.618, 3.017], [8.532, 8.227, 7.787], [0.219, 4.144, 0.502], [11.09, 8.413, 1.765], [1.059, 10.864, 2.276], [1.119, 0.686, 5.025], [4.029, 0.362, 5.75], [7.037, 7.89, 4.805], [11.033, 3.627, 3.451], [4.389, 1.456, 10.195], [2.339, 2.311, 7.594], [6.789, 5.541, 8.516], [4.647, 5.564, 3.685], [0.105, 9.487, 4.28], [6.481, 10.731, 0.863], [6.902, 0.933, 9.854], [2.819, 7.422, 3.403], [7.911, 0.979, 2.5], [3.777, 8.151, 8.175], [9.318, 6.611, 0.604], [8.919, 0.247, 0.169], [3.182, 7.83, 10.74], [4.149, 6.201, 1.267], [9.436, 0.944, 6.426], [8.164, 2.992, 4.988], [2.467, 5.145, 10.794], [2.289, 9.499, 5.581], [7.97, 5.501, 4.257], [6.571, 10.126, 3.469], [2.032, 4.553, 2.783], [4.2, 3.329, 1.975], [3.169, 0.277, 0.893], [10.078, 8.41, 9.844], [0.85, 3.694, 9.247], [3.307, 10.303, 9.766], [11.034, 7.365, 7.615], [8.9, 7.596, 2.941], [6.906, 5.452, 0.01], [10.967, 5.947, 2.563], [0.992, 5.714, 4.974], [4.685, 5.9, 9.838], [9.784, 10.53, 2.494]], "Si": [[7.479, 10.959, 10.804], [3.678, 10.253, 5.006], [2.577, 0.239, 2.363], [0.876, 10.347, 5.439], [4.441, 4.815, 5.087], [9.268, 0.613, 1.704], [5.675, 2.682, 2.11], [0.92, 4.772, 10.443], [5.933, 8.745, 3.999], [8.345, 7.064, 4.352], [0.665, 5.059, 3.587], [6.558, 0.082, 2.396], [2.968, 8.758, 9.397], [3.547, 6.299, 11.022], [3.131, 0.505, 10.499], [11.166, 9.737, 2.688], [10.083, 7.134, 1.932], [1.296, 2.201, 8.764], [8.915, 9.201, 9.044], [6.065, 5.05, 9.918], [3.014, 3.33, 3.041], [9.546, 7.184, 7.02], [8.296, 4.796, 8.366], [7.172, 4.112, 4.43], [0.142, 7.636, 9.202], [4.135, 6.829, 2.764], [10.366, 0.24, 7.548], [5.846, 2.056, 10.363], [8.537, 5.245, 0.174]]}}, "run_times": ["melt and quench on the learned potential PET-MAD-S 1.6 (with VASP's single points, to correct its pressure), 6 runs (98 to 101 atoms): 2,802 to 8,162 s each on 4 vCPUs (AMD EPYC, Intel Xeon).", "r²SCAN+rVV10 relaxation in VASP, 6 runs (98 to 101 atoms): 213 to 721 s each on 16 vCPUs (AMD EPYC, Intel Xeon).", "r²SCAN response to a field in VASP, 4 runs (98 to 101 atoms): 830 to 1,551 s each on 16 vCPUs (AMD EPYC, Intel Xeon).", "r²SCAN response to a field in VASP (again, by damped steps, as the Born charges had missed their sum rule), 3 runs (98 to 101 atoms): 1,758 to 3,102 s each on 16 vCPUs (AMD EPYC).", "r²SCAN+rVV10 force constants in VASP, 4 runs (98 to 101 atoms): 438 to 857 s each on 16 vCPUs (AMD EPYC, Intel Xeon).", "r²SCAN+rVV10 elastic constants in VASP, 6 runs (98 to 101 atoms): 846 to 1,231 s each on 16 vCPUs (AMD EPYC).", "HSE06 levels in VASP, 4 runs (98 to 101 atoms): 142 to 183 s each on 16 vCPUs (AMD EPYC, Intel Xeon).", "r²SCAN optical spectrum in VASP, 4 runs (98 to 101 atoms): 444 to 1,250 s each on 16 vCPUs (AMD EPYC)."]}